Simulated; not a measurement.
{"formula": "Na4AgCu3F12", "space_group": "Im-3", "property": "magnetic ground state among collinear orders", "method": {"name": "r²SCAN+U (U = 3 eV on Cu)", "program": "dft", "known_error": "It can choose the wrong order, or give one to a crystal that really has none, and on three antiferromagnets of divalent Cu in our tests, r²SCAN with a U made the strongest coupling 1.3 to 1.9 times the measured one. Its competing phases and elements may have used any of our builds. Put on one zero, their energies agreed within 0.13 meV per atom in nine of ten, but about one magnetic run in fifty ended in another state."}, "notes": ["The moments are spins alone, and a site's is that within a sphere whose radius is about 0.4 of its atom's shortest bond.", "The polarisation is averaged over about 0.1 eV."], "caution": "Some of these results are doubtful; see the notes after them.", "structure": {"cell": {"a": 7.958}, "sites": [["Na", "8c", 0.25, 0.25, 0.25], ["Ag", "2a", 0, 0, 0], ["Cu", "6b", 0, 0.5, 0.5], ["F", "24g", 0, 0.1586, 0.3306]], "relaxed_in": "r²SCAN+U (U = 3 eV on Cu)", "starting_structure": "a calculated one from the Alexandria database"}, "values": {"magnetic_order": "ferromagnetic", "kind_of_order_is_decided_in_this_method": false, "net_moment_μB_per_formula_unit": 2.0, "magnetisation_T": 0.093, "site_moments_μB": {"Ag": -0.04, "Cu": 0.61}, "spin_polarisation_at_fermi_level_percent": 100, "whole_band_gap_of_the_insulating_spin_eV": 3.38, "list_of_orders": [{"order": "parallel spins", "energy_meV_per_magnetic_atom": 0}, {"order": "spins opposed in 2/3 of the Cu–Cu pairs at 3.98 Å", "energy_meV_per_magnetic_atom": 0.2}, {"order": "spins opposed in all of the Cu–Cu pairs at 3.98 Å", "energy_meV_per_magnetic_atom": 0.3}, {"order": "spins opposed in 1/3 of the Cu–Cu pairs at 3.98 Å", "energy_meV_per_magnetic_atom": 0.3}]}, "ground_state": {"method": "r²SCAN+U", "program": "dft", "energy_above_hull_meV_per_atom": 100}, "notes_on_the_results": {"notes": ["By their coarse meshes of k-points, the list's energies can be several meV off.", "The magnetic order is undecided, since the lowest states are too close to rank with confidence. One of them has a net moment of 0.7 μB per formula unit, and the values are for another.", "This is the lowest state found from seven collinear starts. The list's distances and energies, per Cu, are from rougher runs with fewer k-points, on the structure relaxed from parallel spins. With the full k-points, and relaxed only where that promised a gain, the best other state lies 0.2 meV per Cu higher. The list leaves out the state without moments, which lies at +483.", "The electrons with a U may settle in several states, and this is the lowest that a search found in this cell.", "The ground state's Fermi level lies less than 0.1 eV above a gap of about 0.6 eV, with 2 electrons between them for every 20 atoms, and less than 0.1 eV below a gap of about 2.7 eV, with 1 hole between them for every 20 atoms. A functional without exact exchange, or a high symmetry, can spread out a carrier that the real crystal traps. It is a half-metal, with its gap in the minority spin.", "The crystal comes out as a metal with its U, which suits insulators: a U favours moments, and an order of charges or orbitals that would open a gap can be missed."]}}